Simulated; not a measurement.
{"formula": "LaRe2Si2", "space_group": "Imma", "property": "plasma frequency and Fermi velocity", "method": {"name": "r²SCAN", "program": "The DFT code and BoltzTraP2 26.3.1", "known_error": "In our tests on 28 metals, its plasma frequencies missed the measured ones by 13% in the median and were mostly too high, most of all in the magnets Fe and FeSn, at 1.7 and 2.6 times the measured."}, "notes": ["BoltzTraP2 interpolated the bands from 206 irreducible k-points. The sums over the Fermi surface are at 300 K, without spin–orbit coupling. The plasma frequency is Drude's, unscreened. All electrons are taken to have one mean free path λ, which isn't calculated. Correlations that make electrons heavier are left out."], "structure": {"cell": {"a": 4.154, "b": 4.247, "c": 21.01}, "sites": [["La", "4e", 0, 0.25, 0.1623], ["Re", "4e", 0, 0.25, 0.4621], ["Re", "4e", 0, 0.25, 0.9649], ["Si", "4e", 0, 0.25, 0.6026], ["Si", "4e", 0, 0.25, 0.7215]], "relaxed_in": "r²SCAN", "starting_structure": "a measured one from the Crystallography Open Database"}, "values": {"plasma_frequency_eV": 2.44, "rms_fermi_velocity_1e5_m_per_s": 3.79, "resistivity_times_mean_free_path_1e-16_ohm_m2": 34.0, "lowest_plasma_frequency_eV": 1.24, "highest_plasma_frequency_eV": 2.95, "resistivity_times_mean_free_path_along_best_axis_1e-16_ohm_m2": 23.8, "resistivity_times_mean_free_path_along_worst_axis_1e-16_ohm_m2": 104}, "ground_state": {"method": "r²SCAN", "program": "dft", "energy_above_hull_meV_per_atom": 0, "magnetic_order": "none"}, "notes_on_the_results": {"notes": ["The plasma frequency is 2.95 eV along a, 2.76 along b and 1.24 along c, with a root mean square of 2.44. On their own k-mesh, these sums have 0.29 states per eV and atom at the Fermi level.", "The resistivity times λ is 23.8 × 10⁻¹⁶ Ω m² along a, 27.4 along b and 104 along c, with a harmonic mean of 34.0."]}, "run_times": {"this_property": ["r²SCAN single point with band energies, 3 runs (10 atoms, 240 k-points): from 9 s (bands at 82 k-points) to 24 s (bands at 206 k-points) on 16 vCPUs (AMD EPYC), summing to 48 s.", "BoltzTraP2, band interpolation and Boltzmann transport, 2 runs (10 atoms, 6 bands): 3 s (82 irreducible k-points) and 3 s (206 irreducible k-points) on 4 vCPUs (Intel Xeon).", "Together these used 13 vCPU-minutes."]}}